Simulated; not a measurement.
{"property": "the formation energy and dipole of a step, from a vicinal face", "crystal": "fcc Al", "terrace": "(100)", "step": "the step along [010]", "vicinal_face": "(701)", "PBEsol_sizes_ang": {"terraces' width": 14.06, "step's period": 4.02, "step's height": 2.01}, "series": ["The step along [010] on Al(100), by the terraces' width", "The step along [010] between (100) terraces, on the (701) faces of fcc crystals, by the crystal"], "method": "Plane-wave PAW DFT in VASP 6.6.1, in r²SCAN+rVV10, PBEsol, RPBE and LDA, with the dataset Al (made for PBE), a cutoff of 400 eV and 0.6 eV of first-order Methfessel–Paxton smearing, from which the energies are extrapolated to none. In rVV10, b is 11.95. PBEsol relaxed the atoms, keeping their symmetry, until no force passed 0.009 eV/Å, with rough real-space projectors and 48 k-points in the whole zone. Each method's energy is a single point on that structure, stretched to the method's own bulk lattice, on 144 k-points in PBEsol and as dense a mesh in the others. Each slab's energy includes a small correction for the truncation of its Ewald sum. The runs have no spin. There is no spin–orbit, zero-point or thermal term. No reconstruction was tried, though some real faces and edges have one.", "definitions": "A vicinal face is a regular staircase of terraces and steps, each one layer high. The step's energy is the face's energy less that of its terraces, for each period or length of step, so it includes the steps' interaction at this spacing. The terraces' part is read from a straight line through the energies of relaxed flat slabs of 7 to 19 layers, whose single points have 1600 k-points, at as many Al atoms for the area projected on the terrace. That fit, and the mean that gives the terrace's work function, weight the thicker slabs more. The dipole is the fall in the work function from the flat terrace's, times the face's area for each period of step and the vacuum's permittivity, and is positive with its positive end outward. Each slab was cut from the bulk crystal with a centre of inversion, so that its two faces are alike, and no atom is held. Lengths are in Å, and atoms are listed from the outermost in. Neighbours are those within 3.41 Å as cut. An atom's move and the mean change in its distances to them are from the slab as cut.", "known_errors": "This method missed our check against 13 measured step energies, some of which are free energies at high temperature. r²SCAN+rVV10's median error was 17% (PBEsol 11%, LDA 14%, RPBE 41%), within our mark of 20%, but only 61% of clearly different pairs came in the right order, where we asked for 80%. Its eight values on Cu, Ag, Pt and Pb were all within 20%, and two on TiN(100) within 31%. On Nb(110) it was five times the measured value, whose surface probably held oxygen. Its dipoles were 28% under the measured one on Cu(111), and 76% under on Pt(111). In PBEsol tests, steps' energies on Cu(111), Cu(100), Ru(0001), Mo(110) and Ir(111) stayed within ±1.5% in slabs 16 to 24 Å thick. Al's were up to 17% higher at 18 Å than at 24 Å with a denser k-mesh and wider smearing, and their dipoles were up to 3.5 times as large, or of the other sign. From 24 to 36 Å, four of Al's then stayed within ±3%, though their dipoles still moved by 10 to 28%. One on Ir(110) varied by ±9% from 18 to 30 Å, one on Pb(100) by ±10% from 18 to 24 Å, and one on Pb(111) by ±13% from 18 to 36 Å. On wide terraces of Cu and Ag, a k-mesh 1.7 times as dense each way moved them by 1 to 3%. Relaxing in each method moved those on Cu, Ru, Mo and TiN(100) by at most 0.5%. None of 13 steps found a lower structure when shaken in a cell twice as long.", "step_energy_meV_per_period": {"r²SCAN+rVV10": 234, "PBEsol": 227, "RPBE": 176, "LDA": 221}, "step_energy_meV_per_ang": {"r²SCAN+rVV10": 58.8, "PBEsol": 56.6, "RPBE": 43.4, "LDA": 55.5}, "changes_in_PBEsol's_energy_per_period_in_numerical_checks": {"a slab about 18 Å thick in place of 24": "+16 meV (7%)", "a k-mesh about 1.25 times as coarse each way": "+1 meV (0%)", "the two flat slabs of the nearest thicknesses in place of the line through all": "+1 meV (1%)"}, "vicinal_face's_surface_energy_J_per_m2": {"r²SCAN+rVV10": 1.303, "PBEsol": 1.152, "RPBE": 0.91, "LDA": 1.155}, "vicinal_face's_work_function_eV": {"PBEsol": 4.29, "RPBE": 4.18, "LDA": 4.4}, "left_out": "That work function and the dipole aren't given in r²SCAN+rVV10, where the runs met their tolerance on the energy before the densities had settled enough for those.", "change_in_PBEsol's_dipole_on_the_thinner_slab": "+0.023 debye (72%)", "in_PBEsol": {"missing_neighbours_per_period_beyond_the_terraces'": 2.0, "estimate_from_the_terrace's_energy_and_square_roots_of_neighbour_counts_meV_per_period": 309, "fall_in_the_step's_energy_by_relaxation_meV_per_period": 50, "slab": {"face": "(701)", "atoms": {"Al": 84}, "thickness_in_the_terrace's_layers": 12.0, "cell_ang": [[4.016, 0.0, 0.0], [0.0, 14.199, 0.0], [0.0, 0.0, 35.6]], "upper_face's_atoms_that_lack_neighbours": ["Al at 1.00 11.39 29.46; 6 neighbours; moved by +0.00 -0.11 -0.12; bonds -2.4%", "Al at 3.01 9.49 29.30; 8 neighbours; moved by +0.00 -0.03 +0.00; bonds -0.1%", "Al at 1.00 7.50 29.04; 8 neighbours; moved by +0.00 -0.02 +0.02; bonds +0.3%", "Al at 3.01 5.53 28.76; 8 neighbours; moved by +0.00 -0.01 +0.03; bonds +0.2%", "Al at 1.00 3.55 28.50; 8 neighbours; moved by +0.00 +0.00 +0.05; bonds +0.2%", "Al at 3.01 1.57 28.23; 8 neighbours; moved by +0.00 +0.01 +0.06; bonds +0.3%", "Al at 1.00 13.77 28.02; 9 neighbours; moved by +0.00 -0.01 +0.14; bonds +1.0%", "Al at 3.01 11.78 27.58; 11 neighbours; moved by +0.00 +0.00 -0.02; bonds -0.2%"]}}, "terrace's_surface_energy_J_per_m2": {"r²SCAN+rVV10": 1.249, "PBEsol": 1.099, "RPBE": 0.871, "LDA": 1.103}, "terrace's_work_function_eV": {"r²SCAN+rVV10": 4.4, "PBEsol": 4.31, "RPBE": 4.2, "LDA": 4.42}, "bulk_lattices_ang": {"r²SCAN+rVV10": {"a": 3.983}, "PBEsol": {"a": 4.016}, "RPBE": {"a": 4.061}, "LDA": {"a": 3.99}}, "doubts": ["Some of these results are doubtful; see the notes after them."], "notes_on_the_results": {"doubts": ["The thinner slab moves PBEsol's dipole of 0.033 debye by 0.023, so the dipoles are only rough."]}, "run_times": ["r²SCAN+rVV10 fit of a bulk lattice, in VASP (1 atoms): 88 s on 16 vCPUs (AMD EPYC).", "PBEsol fit of a bulk lattice, in VASP (1 atoms): 15 s on 16 vCPUs (AMD EPYC).", "RPBE fit of a bulk lattice, in VASP (1 atoms): 16 s on 16 vCPUs (Intel Xeon).", "LDA fit of a bulk lattice, in VASP (1 atoms): 16 s on 16 vCPUs (AMD EPYC).", "PBEsol relaxation of a slab, in VASP, 2 runs (63 to 84 atoms): 394 to 567 s each on 32 vCPUs (AMD EPYC, Intel Xeon).", "r²SCAN+rVV10 single point of a slab, in VASP (84 atoms): 3,540 s on 32 vCPUs (Intel Xeon).", "PBEsol relaxation of a slab, in VASP, 13 runs (7 to 19 atoms): 78 to 549 s each on 16 vCPUs (AMD EPYC, Intel Xeon).", "r²SCAN+rVV10 single point of a slab, in VASP, 17 runs (7 to 19 atoms): 159 to 1,488 s each on 16 vCPUs (AMD EPYC, Intel Xeon).", "PBEsol single point of a slab, in VASP, 3 runs (63 to 84 atoms): 922 to 2,106 s each on 32 vCPUs (AMD EPYC, Intel Xeon).", "PBEsol single point of a slab, in VASP, 13 runs (7 to 19 atoms): 75 to 418 s each on 16 vCPUs (AMD EPYC, Intel Xeon).", "RPBE single point of a slab, in VASP (84 atoms): 2,032 s on 32 vCPUs (AMD EPYC).", "RPBE single point of a slab, in VASP, 13 runs (7 to 19 atoms): 56 to 582 s each on 16 vCPUs (AMD EPYC, Intel Xeon).", "LDA single point of a slab, in VASP (84 atoms): 1,826 s on 32 vCPUs (AMD EPYC).", "LDA single point of a slab, in VASP, 13 runs (7 to 19 atoms): 46 to 419 s each on 16 vCPUs (AMD EPYC, Intel Xeon)."]}